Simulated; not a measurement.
{"material": "amorphous Si₆₅La₃₅ oxynitride with 55% N", "nominal_atomic_percent": {"La": 14.4, "N": 32.38, "O": 26.49, "Si": 26.73}, "how_its_cells_were_made": "The learned potential PET-MAD-S 1.6 cooled 6 melts of about 100 atoms (starting temperature 3700 to 4100 K) at 81 to 91 K/ps, with its pressure corrected to DFT's, to 45% of their starting temperature, and then to 300 K in a few ps. VASP, in r²SCAN+rVV10 without spin, then relaxed each glass's atoms and volume at 0 K. Springs kept the hot anions from pairing. So fast a quench leaves more disorder than a real glass has, and the composition may really crystallise or unmix.", "cell": "Number 5 of 6. One cell's values scatter about the glass's.", "atoms_in_the_cell": {"La": 14, "N": 32, "O": 27, "Si": 27}, "structure": {"method": "A learned potential's quench, last relaxed in r²SCAN+rVV10 by our DFT code.", "cubic_cell_side_angstrom": 11.129, "positions_angstrom": {"La": [[7.65, 10.82, 7.38], [8.43, 7.14, 8.48], [1.4, 1.32, 5.56], [4.47, 0.63, 8.8], [0.64, 8.5, 3.31], [6.21, 9.88, 3.83], [2.05, 3.96, 2.69], [1.05, 5.68, 6.49], [3.31, 11.1, 1.54], [2.48, 6.25, 11.08], [5.64, 5.8, 5.41], [7.21, 4.46, 0.95], [9.51, 3.28, 6.31], [3.37, 8.95, 6.12]], "N": [[9.7, 8.95, 7.18], [7.11, 2.24, 8.17], [10.25, 6.63, 10.12], [4.95, 4.59, 10.84], [9.88, 10.76, 2.89], [5.19, 4.42, 7.92], [5.41, 6.94, 9.61], [6.06, 11.1, 1.47], [5.51, 10.79, 6.34], [7.58, 5.97, 3.43], [7.98, 7.05, 5.98], [2.53, 10.91, 10.11], [8.57, 10.43, 0.45], [10.42, 8.57, 1.11], [6.7, 0.13, 9.76], [7.86, 8.72, 2.51], [0.72, 2.0, 9.49], [1.21, 4.89, 9.21], [4.83, 7.38, 6.81], [4.51, 1.73, 0.12], [9.21, 1.33, 9.55], [7.25, 2.38, 0.09], [3.95, 9.18, 8.63], [10.95, 10.42, 10.09], [3.83, 2.01, 6.67], [8.32, 9.92, 5.07], [4.02, 8.6, 0.24], [3.3, 3.0, 9.11], [0.96, 10.89, 7.58], [1.01, 10.51, 1.52], [2.34, 3.64, 0.29], [10.38, 1.43, 0.7]], "O": [[9.84, 7.64, 4.49], [2.88, 8.85, 2.89], [5.98, 2.74, 2.24], [6.71, 8.83, 10.92], [1.59, 8.5, 10.6], [11.13, 10.13, 5.2], [0.63, 3.4, 5.81], [7.39, 4.31, 6.43], [5.49, 1.61, 4.45], [1.14, 8.25, 6.66], [8.74, 6.47, 1.16], [4.89, 7.69, 3.92], [6.76, 8.78, 8.17], [2.95, 4.63, 6.69], [3.24, 6.17, 2.15], [3.36, 0.06, 4.83], [7.19, 4.9, 9.18], [2.33, 6.9, 4.46], [10.04, 3.92, 10.38], [0.73, 1.67, 3.08], [4.44, 4.16, 3.94], [9.68, 1.15, 5.34], [0.41, 6.21, 1.45], [3.45, 2.11, 2.81], [10.01, 5.14, 7.93], [9.83, 5.09, 4.92], [6.17, 6.86, 1.23]], "Si": [[7.56, 7.12, 2.2], [3.92, 3.22, 10.78], [9.67, 0.2, 10.75], [4.84, 2.71, 3.43], [11.11, 0.67, 2.06], [3.76, 3.5, 7.5], [10.4, 2.34, 10.36], [0.5, 9.51, 0.23], [5.49, 7.81, 0.01], [5.98, 1.62, 0.94], [10.27, 6.88, 0.64], [9.11, 9.58, 1.81], [8.92, 8.44, 5.72], [5.51, 5.26, 9.41], [4.58, 0.87, 5.65], [9.66, 10.85, 4.6], [6.9, 10.41, 0.1], [5.26, 8.1, 8.25], [10.69, 5.17, 9.43], [3.1, 9.28, 10.09], [1.76, 3.36, 9.75], [6.79, 3.83, 7.85], [3.43, 7.34, 3.28], [0.15, 9.54, 6.89], [1.07, 0.22, 9.25], [8.76, 6.26, 4.64], [7.51, 1.65, 9.72]]}}, "density": {"method": "The volume that VASP's r²SCAN+rVV10 gave after the learned potential's quench.", "known_error": "It was 4% from the measured density (root mean square) in 45 oxide glasses and dense films.", "g_per_cm3": 4.32}, "thermal_conductivity": {"method": "Calculated by the harmonic theory of Allen and Feldman, in r²SCAN+rVV10 without spin, by our plane-wave PAW DFT code. That relaxed the cell's atoms again at its volume, to 0.003 eV/Å, and found its force constants by perturbation theory, at 500 eV and Γ. They were interpolated to 4×4×4 wavevectors, with the long-ranged forces of the Born charges. A mode's diffusivity sums its couplings to the others by the heat flux, and we gave that sum's delta function a Gaussian's standard deviation of 1.4 meV, which is four spacings of the lower half of the modes. The modes have Bose–Einstein statistics, and the structure is frozen at every temperature. Anharmonicity, the long free paths of sound waves, any electrons' heat and a film's interfaces are left out.", "known_error": "It usually reads low, and it failed its check on films. For about 55 bulk oxide glasses at room temperature, it gave a median 0.8 of the measured value, and 0.65 to 1.1 for eight in ten. About a quarter of those were measured as diffusivities, which we multiplied by our own heat capacities. For 19 oxide and nitride films the median was 0.8 too, but that range was 0.5 to 1.6, and it predicted the changes between one laboratory's films no better than assuming none. In–Zn and In–Ga–Zn oxides read 0.45 to 0.75, and no oxide of Hf or Zr could be checked. Other temperatures are nearly unchecked, and the cold values can be much lower still, as Si₃N₄'s was at 100 K.", "at_300_k_w_per_m_k": 0.687, "along_x_y_and_z_at_300_k_w_per_m_k": [0.681, 0.73, 0.651], "by_temperature_w_per_m_k": {"100 K": 0.327, "150 K": 0.461, "200 K": 0.56, "250 K": 0.632, "300 K": 0.687, "400 K": 0.762, "500 K": 0.807, "600 K": 0.836}}, "dielectric_response": {"method": "Perturbation theory in r²SCAN+rVV10 by our DFT code, on a shifted 2×2×2 mesh, with the ions' part from the harmonic modes at Γ. One soft mode can dominate that part in a cell.", "known_error": "These weren't themselves checked against measurements. In 356 oxide cells both constants were a median 2% above those of a method in VASP, whose static constant erred by about 25% against measured oxides. That one was 1.6 to 1.8 times too high for five of nine films with much La or Zr, and only 0.4 to 0.6 of the four highest measured constants, those of Nb₂O₅, SrTa₂O₆, LaLuO₃ and a bismuth borate.", "electronic_dielectric_constant": 3.95, "static_dielectric_constant": 13.7, "mean_born_charges_e": {"La": 4.01, "N": -2.52, "O": -2.2, "Si": 3.11}}, "run_times": ["r²SCAN+rVV10 relaxation, perturbation theory with a field and Allen–Feldman sums in our DFT code (100 atoms): 660 s on 16 vCPUs (AMD EPYC)."]}